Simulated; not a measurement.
{"formula": "HfTi3O8", "space_group": "P-1", "property": "point defect", "of": {"defect": "F on O's site", "site": ["O", "2i", 0.4231, 0.6312, 0.6524]}, "method": {"name": "HSE06 supercell at one k-point, with the atoms held where r²SCAN left them after a search in PBEsol, and corrected for its size", "program": "VASP 6.6.1, with our DFT code for the band gap and the permittivities, and pydefect 0.10.1 for the correction", "known_error": "Twenty donors' levels were 0.13 eV from measured ones on average, but the eight deeper than 0.1 eV were 0.3 off and the worst 1.2."}, "notes": ["VASP then ran HSE06 on three of the defect's structures and on the perfect cell, with the atoms held. Those are the states that were stable in r²SCAN or might become so, and the hybrid hasn't tested any other charge. The valence-band top is the perfect cell's highest level, moved by r²SCAN's step from its k-point to the true top, and the gap of 4.1 eV is HSE06's by our DFT code. These values leave out spin–orbit coupling, which hardly changes the ground state's gap.", "Only the nearest neighbours are listed, so longer bonds may be left out.", "In such a compound of Ti, HSE06's gap may be too wide as well as too narrow, and the levels' depths err with it.", "The remaining notes are on the crystal's structure and ground state.", "The gap in r²SCAN is typically 20 to 30% too narrow, by our tests."], "values": {"host_band_gap_eV": 4.06, "stable_charges": [1, 0], "further_charges_may_be_stable": true, "transition_levels": [{"charges": "+1/0", "above_valence_band_eV": 3.25, "below_conduction_band_eV": 0.81}]}, "structure": {"cell": {"a": 4.891, "b": 5.16, "c": 9.853, "alpha": 91.16, "beta": 90.99, "gamma": 99.23}, "sites": [["Hf", "2i", 0.2148, 0.2923, 0.228], ["Ti", "2i", 0.2172, 0.2761, 0.7245], ["Ti", "2i", 0.2349, 0.7904, 0.5234], ["Ti", "2i", 0.2372, 0.7901, 0.0265], ["O", "2i", 0.0377, 0.0412, 0.3764], ["O", "2i", 0.0461, 0.0427, 0.8702], ["O", "2i", 0.0598, 0.5562, 0.3781], ["O", "2i", 0.0687, 0.5327, 0.881], ["O", "2i", 0.4231, 0.6312, 0.6524], ["O", "2i", 0.4411, 0.1368, 0.5934], ["O", "2i", 0.4409, 0.6567, 0.1605], ["O", "2i", 0.4441, 0.1448, 0.0863]], "relaxed_in": "r²SCAN", "starting_structure": "an ordered model of a disordered alloy, made by putting other elements into a structure from the Materials Project or the Crystallography Open Database and relaxing it with the learned potential PET-OMat"}, "ground_state": {"method": "r²SCAN", "program": "our DFT code", "energy_above_hull_meV_per_atom": 50, "magnetic_order": "none"}, "notes_on_the_results": {"notes": ["Charges from +1 to −1 were calculated, in a supercell of 96 atoms whose images lie 10.3 Å apart. There, at one mean-value k-point, away from Γ, VASP relaxed ten defect structures with PBEsol, and then, with r²SCAN, the best at each charge that the defect held. A relaxation stops, often at its first step in the second functional, once it is predicted to gain under 4 meV more in the first or 8 meV in the second, and that gain is counted. One that runs out of steps may have up to 50 meV left. The size correction (after Kumagai and Oba) uses a static permittivity of 20 to 37 by axis. Of three sites it is on the one that is lowest at a charge of +1, by 0.23 and 0.23 eV in PBEsol. Its other charges were started only there, and on another site its levels may differ. Of the eight sites that O has, only three were calculated.", "As the Fermi level rises through the gap, the defect's charge goes from +1 to 0. (+1/0) lies 3.25 eV above the valence-band top and 0.81 eV below the conduction-band bottom. No negative state was found to be stable in the gap (but no starting structure put a second electron into the first one's distortion).", "Counting from the valence-band top, the study from r²SCAN's energies, in the same gap, has (+1/0) at 3.42 eV. That study's energy at a charge of 0 isn't plain r²SCAN's, whose self-interaction tends to spread a carrier. The trapped electron's energy is taken from its orbital, as calculated in the same structure without that carrier.", "At a charge of +1, it has 2 Ti at 2.05 to 2.27 Å, 1 Hf at 2.11 Å and 1 O at 2.40 Å, where O had 2 Ti at 1.84 to 2.09 Å, 1 Hf at 2.09 Å and 1 O at 2.42 Å. At a charge of 0, with one unpaired electron and 82% of the atoms' spin on one Ti, it has 2 Ti at 2.06 to 2.23 Å, 1 Hf at 2.10 Å and 2 O at 2.42 to 2.51 Å, where O had 2 Ti at 1.84 to 2.09 Å, 1 Hf at 2.09 Å and 2 O at 2.42 to 2.54 Å.", "With self-interaction taken out, the study in r²SCAN traps an electron 0.64 eV from the conduction-band bottom, at a charge of 0. Methods can differ by half an eV or more on such a carrier, even on one structure."]}, "run_times": {"this_property": ["Our DFT code, r²SCAN single point (24 atoms, 40 k-points): 13 s on 4 vCPUs (AMD EPYC).", "Our DFT code, HSE06 single point with band energies (24 atoms, 50 k-points, bands at 5 k-points): 3.5 min on 16 vCPUs (AMD EPYC).", "Our DFT code, r²SCAN single point with band energies (24 atoms, 96 k-points, bands at 4 k-points): 9 s on 16 vCPUs (AMD EPYC).", "Our DFT code, r²SCAN DFPT Γ-point phonons, permittivity and Born charges with their ground state (24 atoms, 64 k-points, 64-point k-mesh for the density and further k-points of its own for the field's response): 1.7 min on 16 vCPUs (AMD EPYC).", "pydefect, finite-size charge corrections, 16 runs: 2 to 4 s each on 4 vCPUs (Intel Xeon), summing to 38 s.", "Its runs, timed or not, include those on the perfect crystal, and the semilocal search for the defect's structures."]}}